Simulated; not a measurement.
{"formula": "Sb2Se3", "space_group": "C2/m", "property": "point defect", "of": {"defect": "Al on Sb's site", "site": ["Sb", "4i", 0.3044, 0, 0.8632]}, "method": {"name": "HSE06 supercell at one k-point, with the atoms held where r²SCAN+rVV10 left them after a search in PBEsol, and corrected for its size", "program": "VASP 6.6.1, with our DFT code for the band gap and the permittivities, and pydefect 0.10.1 for the correction", "known_error": "This sort of defect wasn't checked systematically, but donors' levels deeper than 0.1 eV were 0.3 eV from measured ones on average, and anion vacancies' 0.5 eV."}, "notes": ["Only the nearest neighbours are listed, so longer bonds may be left out.", "The remaining notes are on the crystal's structure and ground state.", "Without spin–orbit coupling, a narrow gap in r²SCAN+rVV10 of a compound of Sb, Te, Hg or Tl can be too wide as well as too narrow."], "caution": "Some of these results are doubtful; see the notes after them.", "values": {"host_band_gap_eV": 0.83, "stable_charges": [0], "further_charges_may_be_stable": true, "transition_levels": []}, "structure": {"cell": {"a": 14.096, "b": 4, "c": 9.913, "beta": 96.68}, "sites": [["Sb", "4i", 0.1142, 0, 0.4524], ["Sb", "4i", 0.3044, 0, 0.8632], ["Se", "4i", 0.1245, 0, 0.9616], ["Se", "4i", 0.2761, 0, 0.3452], ["Se", "4i", 0.4689, 0, 0.7088]], "relaxed_in": "r²SCAN+rVV10", "starting_structure": "a guess, made by putting other elements into another crystal's structure, and relaxing or resizing it with learned potentials"}, "ground_state": {"method": "r²SCAN+rVV10", "program": "our DFT code", "energy_above_hull_meV_per_atom": 16, "magnetic_order": "none"}, "notes_on_the_results": {"notes": ["Charges from 0 to −2 were calculated, in a supercell of 50 atoms whose images lie 9.9 Å apart. There, at one mean-value k-point, away from Γ, VASP relaxed nine defect structures with PBEsol, and then, with r²SCAN+rVV10, the best at each charge that the defect held. A relaxation stops, often at its first step in the second functional, once it is predicted to gain under 4 meV more in the first or 8 meV in the second, and that gain is counted. One that runs out of steps may have up to 50 meV left. The size correction (after Kumagai and Oba) uses a static permittivity of 19 to 121 by axis. Of two sites it is on the one that is lowest at a charge of −2, by 0.19 eV in PBEsol. Its other charges were started only there, and on another site its levels may differ.", "VASP then ran HSE06 on one of the defect's structures and on the perfect cell, with the atoms held. Those are the states that were stable in r²SCAN or might become so, and the hybrid hasn't tested any other charge. The valence-band top is the perfect cell's highest level, moved by r²SCAN's step from its k-point to the true top, and the gap of 0.8 eV is HSE06's by our DFT code. These values leave out spin–orbit coupling, which narrows the ground state's gap by 0.07 eV.", "The defect is neutral at every Fermi level, with no level found in the gap. No positive state was found to be stable in the gap. No negative state was found to be stable in the gap.", "Counting from the valence-band top, the study from r²SCAN+rVV10's energies, in the same gap, has no level in the gap.", "At a charge of 0, it has 6 Se at 2.53 to 2.71 Å, where Sb had 6 Se at 2.76 to 3.00 Å.", "No run was made at a positive charge, since the search stops where PBEsol shows no level of the defect's own for more holes, so such a state isn't ruled out.", "The remaining notes are on the crystal's structure and ground state.", "The crystal lies 16 meV per atom above another structure of this formula, a measured one (COD 1537807) in space group Pnma, whose strongest bonds, judged by their lengths, form chains."]}, "run_times": {"this_property": ["Our DFT code, r²SCAN single point, 2 runs (10 atoms): 9 s (40 k-points) and 14 s (144 k-points) on 4 vCPUs (AMD EPYC).", "Our DFT code, r²SCAN single point with band energies (10 atoms, 96 k-points, bands at 141 k-points): 16 s on 16 vCPUs (AMD EPYC).", "Our DFT code, r²SCAN single point with band energies, 4 runs (10 atoms): from 12 s (96 k-points, bands at 10 k-points) to 18 s (96 k-points, bands at 39 k-points) on 4 vCPUs (AMD EPYC), summing to 61 s.", "Our DFT code, HSE06 single point with band energies (10 atoms, 60 k-points, bands at 7 k-points): 3.3 min on 16 vCPUs (AMD EPYC).", "Our DFT code, r²SCAN DFPT Γ-point phonons, permittivity and Born charges with their ground state (10 atoms, 144 k-points, further k-points of its own for the field's response): 2.8 min on 16 vCPUs (AMD EPYC).", "pydefect, finite-size charge corrections, 6 runs: 2 to 4 s each on 4 vCPUs (Intel Xeon), summing to 16 s.", "Its runs, timed or not, include those on the perfect crystal, and the semilocal search for the defect's structures."]}}